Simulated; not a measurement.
{"formula": "BaSn2O3", "space_group": "C2/c", "property": "point defect", "of": {"defect": "Co on Sn's site"}, "method": {"name": "HSE06 supercell at one k-point, with the atoms held where r²SCAN left them after a search in PBEsol, and corrected for its size", "program": "VASP 6.6.1, with our DFT code for the band gap and the permittivities, and pydefect 0.10.1 for the correction", "known_error": "Twelve levels of V to Ni in five semiconductors, none an oxide or halide, lay 0.2 eV too near the valence band on average and up to 0.75."}, "notes": ["Where Co has a partly filled d or f shell, its levels are less sure, since its structures and spins come from semilocal functionals, and a hybrid too can misplace such a shell.", "Only the nearest neighbours are listed, so longer bonds may be left out.", "The remaining notes are on the crystal's structure and ground state.", "The gap in r²SCAN is typically 20 to 30% too narrow, by our tests."], "caution": "Some of these results are doubtful; see the notes after them.", "structure": {"cell": {"a": 5.69, "b": 10.822, "c": 8.15, "beta": 90.79}, "sites": [["Ba", "4e", 0, 0.0126, 0.25], ["Sn", "8f", 0.0063, 0.3238, 0.5065], ["O", "4e", 0, 0.6283, 0.25], ["O", "8f", 0.1341, 0.1419, 0.5191]], "relaxed_in": "r²SCAN", "starting_structure": "a calculated one from the Open Quantum Materials Database"}, "values": {"host_band_gap_eV": 1.73, "stable_charges": [0, -1], "transition_levels": [{"charges": "0/-1", "above_valence_band_eV": 1.68, "below_conduction_band_eV": 0.05}]}, "ground_state": {"method": "r²SCAN", "program": "our DFT code", "energy_above_hull_meV_per_atom": 83, "magnetic_order": "none"}, "notes_on_the_results": {"notes": ["Charges from +3 to −1 were calculated, in a supercell of 48 atoms whose images lie 10.2 Å apart. There, at one mean-value k-point, away from Γ, VASP relaxed 28 defect structures with PBEsol, and then, with r²SCAN, the best at each charge that the defect held. A relaxation stops, often at its first step in the second functional, once it is predicted to gain under 4 meV more in the first or 8 meV in the second, and that gain is counted. One that runs out of steps may have up to 50 meV left. The size correction (after Kumagai and Oba) uses a static permittivity of 11 to 32 by axis. Of two sites it is on the one that is lowest at a charge of +1, by 0.02 eV in PBEsol. Its other charges were started only there, and on another site its levels may differ.", "VASP then ran HSE06 on three of the defect's structures and on the perfect cell, with the atoms held. Those are the states that were stable in r²SCAN or might become so, with any other spin that lay lowest in PBEsol but that neither of the two could hold, and the hybrid hasn't tested any other charge. The valence-band top is the perfect cell's highest level, moved by r²SCAN's step from its k-point to the true top, and the gap of 1.7 eV is HSE06's by our DFT code. These values leave out spin–orbit coupling, which hardly changes the ground state's gap.", "As the Fermi level rises through the gap, the defect's charge goes from 0 to −1. (0/−1) lies 1.68 eV above the valence-band top and 0.05 eV below the conduction-band bottom. No positive state was found to be stable in the gap.", "Counting from the valence-band top, the study from r²SCAN's energies, in the same gap, has (0/−1) at 1.43 eV.", "At a charge of 0, with three unpaired electrons and 89% of the atoms' spin on one Co, it has 3 O at 1.77 to 1.92 Å, where Sn had 3 O at 2.05 to 2.10 Å, and lies 0.9 Å off the site. At a charge of −1, with two unpaired electrons and 94% of the atoms' spin on one Co, it has 3 O at 1.84 to 2.09 Å, where Sn had 3 O at 2.05 to 2.10 Å, and lies 0.9 Å off the site.", "In HSE06 some of the charge is in a band at a charge of +2, so that state is left out.", "At a charge of 0, HSE06 leaves a force of 0.8 eV/Å, net of any in the perfect cell, on an atom, so that state might gain up to some tenths of an eV by relaxing.", "The level (0/−1) lies so near the conduction-band bottom that the charge −1 may not be stable.", "The remaining notes are on the crystal's structure and ground state.", "The crystal's relaxation began in space group P-1 with 12 atoms in the primitive cell, and ended within 0.03 Å of the higher symmetry of space group C2/c."]}, "run_times": {"this_property": ["Our DFT code, r²SCAN single point (12 atoms, 48 k-points): 12 s on 4 vCPUs (AMD EPYC).", "Our DFT code, r²SCAN single point (12 atoms, 168 k-points): 12 s on 16 vCPUs (AMD EPYC).", "Our DFT code, HSE06 single point with band energies (12 atoms, 75 k-points, bands at 6 k-points): 6.8 min on 16 vCPUs (AMD EPYC).", "Our DFT code, r²SCAN single point with band energies (12 atoms, 80 k-points, bands at 4 k-points): 19 s on 4 vCPUs (AMD EPYC).", "Our DFT code, r²SCAN DFPT Γ-point phonons, permittivity and Born charges with their ground state (12 atoms, 75 k-points, further k-points of its own for the field's response): 69 s on 16 vCPUs (AMD EPYC).", "Our DFT code, r²SCAN DFPT Γ-point phonons with their ground state (12 atoms, 252 k-points): 1.8 min on 16 vCPUs (AMD EPYC).", "pydefect, finite-size charge corrections, 32 runs: 2 to 4 s each on 4 vCPUs, summing to 89 s.", "Its runs, timed or not, include those on the perfect crystal, and the semilocal search for the defect's structures."]}}